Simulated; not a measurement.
{"film": "amorphous In–Zn oxide (In:Zn = 1:3)", "defect": "one H in an oxygen vacancy", "method": "Plane-wave PAW DFT in VASP 6.6.1, with the potentials In_d, Ga_d_GW, Zn, O and H, at 450 eV, in a periodic amorphous cell of about 72 metal atoms, made self-consistent at the one k-point (¼, ¼, ¼). Each run begins with a rough one in PBEsol, which in a charged cell gives a BRMIX warning, as it starts from neutral atoms. Every run is a single point at a structure that r²SCAN relaxed in our DFT code, in a cell that a learned potential had quenched. A defect's structure is a minimum from a search about one site. It needn't be the lowest there, nor its charge the stable one. The cell has one defect for about 100 O, and a uniform background cancels any charge. Its O are matched to the perfect film's by the least movement, which also names any vacant site, and a distance from the defect is from the nearest of that site and its H. r²SCAN and LAK are meta-GGAs, and HSE06 is a screened hybrid. A quadrupole coupling, as NMR sees it, is C_Q = eQV_zz/h, where V_zz is the largest principal value in size of the electric field gradient at the nucleus, with the atoms at rest and no spin. η is that tensor's asymmetry, from 0 to 1, and near 1 the sign of C_Q means little. Q is 2.85783 for ²H, −25.58 for ¹⁷O, 772 for ¹¹⁵In, 107 for ⁷¹Ga and 122 for ⁶⁷Zn, in mb (Pyykkö, Mol. Phys. 116, 1328, 2018), the last good to 8%. The cores are frozen, so their polarisation is left out. The atoms described are any H, any hydroxyl's O, the nearest metal to any H on metal and, where electrons are trapped, the nearby metal or pair of metals whose spheres gain most s electrons in r²SCAN. Beside an H, those must also match the metals that hold the electrons in our DFT code. If that leaves no O or no metal, the most changed one is added, which is that within 4 Å whose 1s level the defect moves most, up or down. In, Ga and Zn count as bonded to O within 2.65, 2.35 and 2.5 Å, and to H within 2.45, 2.2 and 2.25, and H to O within 1.3.", "film's_making": "The film is modelled by 7 cubic, periodic and stoichiometric cells of 153 atoms, with no surface and no hydrogen of their own. A learned potential cooled each from a melt, at 30 K/ps from 1,900 to 700 K, at no pressure. Most compositions were cooled more slowly, but those like this one then tend to crystallise. 3 more of this film's cells were dropped for beginning to crystallise. r²SCAN relaxed the cells to zero pressure, though a cube keeps a shear stress of about 1 GPa, and aged them: it put a vacancy (neutral, and +2) or a proton at each O, or a hydride beside each metal atom, relaxed, undid that and relaxed again, and kept any form that was over 0.04 eV lower with no O–O or metal–metal bond. A wider search can still find lower ones. A sputtered or ALD film isn't made so, and its structure may differ.", "known_errors": "Against PySCF's r²SCAN with all electrons in 11 small molecules, the gradients at In, Ga and Zn were on average 10 to 12% too small with the usual potentials, and 2 to 4% with semicore ones, which free the next s and p shells. With either they were about 4% too small at O, and 3% too large at H. In four cells of amorphous InGaZnO₄, semicore potentials raised In's by 10%, Ga's by 9% and Zn's by 4%. No value here is corrected for that. In five defects' cells with the usual potentials, a cutoff of 600 eV or four k-points moved an element's in r²SCAN by under 1% on average. No larger cell was tried, and no second code has repeated a film.", "lab_check": "Against seven measured couplings of Zn, Ga and O in crystalline oxides and hydroxides, r²SCAN's median miss was 20%, which misses our bar of 15%, LAK's 20% and HSE06's 18%. r²SCAN's were 20 to 26% too small at three Ga, 43% at the one Zn, and up to 17% too large at three O. With semicore potentials, which we tried afterwards, its median miss was 18%. We found none at In or H, or in a film.", "series": "Quadrupole couplings: single H atoms in oxygen vacancies in amorphous In–Zn oxide (In:Zn = 1:3)", "cell": {"name": "cell 5, site 112", "atoms_with_no_defect": "In18 Zn54 O81", "side_Å": 12.4, "film's_density_g/cm³": 6.03}, "charge": "−1", "hydrogen_is": "H on metal", "metals_about_the_vacant_site_in_the_perfect_film": "InZn3", "atoms_within_4_Å_of_the_defect_or_described_below,_by_their_numbers_in_this_cell,_xyz_in_Å": "the vacant site: -0.95 0.20 1.71; H 152: 0.00 0.00 0.00; Zn 24: -1.25 0.76 0.60; In 4: -2.54 -0.11 2.87; Zn 57: 1.86 0.75 0.51; Zn 22: -0.31 -1.80 1.33; Zn 49: -0.25 2.15 2.69; O 105: 1.68 -1.29 1.28; O 89: 0.94 2.34 -0.39; O 116: -0.94 -1.89 3.28; In 14: 0.75 1.10 -2.30; O 139: 2.31 -0.01 -1.40; O 84: -1.01 -0.22 -2.52; O 127: -1.53 -2.28 -0.20; O 83: -1.55 2.80 0.99; O 123: 1.46 1.36 2.40; O 138: -1.58 1.58 4.04; Zn 48: -2.39 -0.84 -1.19; O 150: -2.66 1.11 -0.82; Zn 34: 2.43 -1.82 -0.50; Zn 66: 1.78 -0.38 3.24; O 100: -3.95 1.56 2.60; Zn 21: -0.07 -3.42 -0.93; In 6: -3.65 2.26 0.64; O 97: -0.68 2.61 -2.62; O 113: 0.35 -3.71 1.01; O 86: 1.60 -2.98 -1.85; In 2: -0.61 3.76 -0.79; O 136: 0.99 -0.34 5.07; O 129: -3.71 -2.56 2.18", "about_this_form": ["A wider search in r²SCAN has since found a lower form at this site and charge.", "In r²SCAN this form's highest filled level lies over the conduction edge or within 0.3 eV of it, so in a larger cell the band may take its electrons.", "Its H is bonded as at charge +1, and metals nearby trap the two further electrons. Except in Ga-rich films with no In, such forms nearly always lie over their site's form at +1 in HSE06, even with the Fermi level at the conduction edge."], "nuclei": [{"nucleus": "²H of atom 152", "is": "an H on metal", "neighbours_(and_how_many_O_each_metal_has)": "Zn at 1.58 Å (2 O), Zn at 2.07 Å (5 O); nearest O at 2.47 and 2.55 Å", "C_Q_MHz": {"r²SCAN": 0.058, "LAK": 0.06, "HSE06": 0.059}, "η": {"r²SCAN": 0.12, "LAK": 0.12, "HSE06": 0.12}}, {"nucleus": "¹⁷O of atom 89", "is": "the most changed O within 4 Å", "neighbours_(and_how_many_O_each_metal_has)": "Zn at 2.05 Å (5 O), In at 2.13 Å (6 O), In at 2.14 Å (6 O), In at 2.28 Å (6 O)", "from_the_defect_Å": 2.55, "in_the_perfect_film": "Zn at 1.96 Å (4 O), Zn at 2.10 Å (5 O), In at 2.26 Å (6 O), In at 2.37 Å (6 O), In at 2.37 Å (6 O)", "moved_from_there_Å": 0.31, "in_the_perfect_film_in_r²SCAN": {"C_Q_MHz": -2.77, "η": 0.94}, "C_Q_MHz": {"r²SCAN": 2.64, "LAK": 2.49, "HSE06": 2.75}, "η": {"r²SCAN": 0.57, "LAK": 0.57, "HSE06": 0.54}}, {"nucleus": "⁶⁷Zn of atom 24", "is": "a metal with a share of the trapped electrons", "neighbours": "O at 2.03 and 2.10 Å; H at 1.58 Å; nearest metal Zn at 2.66 Å", "from_the_defect_Å": 1.28, "in_the_perfect_film": "O at 1.88, 1.96, 2.00 and 2.02 Å; nearest metal Zn at 2.81 Å", "moved_from_there_Å": 0.74, "s_electrons_gained_in_r²SCAN": 0.09, "in_the_perfect_film_in_r²SCAN": {"C_Q_MHz": 23.9, "η": 0.45}, "C_Q_MHz": {"r²SCAN": -26.3, "LAK": -26.3, "HSE06": -26.8}, "η": {"r²SCAN": 0.76, "LAK": 0.83, "HSE06": 0.8}}, {"nucleus": "¹¹⁵In of atom 4", "is": "a metal with a share of the trapped electrons", "neighbours": "O at 2.21, 2.23, 2.27 and 2.42 Å; nearest metal Zn at 2.75 Å", "from_the_defect_Å": 1.99, "in_the_perfect_film": "O at 2.12, 2.14, 2.20, 2.21, 2.22 and 2.43 Å; nearest metal Zn at 3.10 Å", "moved_from_there_Å": 0.3, "s_electrons_gained_in_r²SCAN": 0.18, "in_the_perfect_film_in_r²SCAN": {"C_Q_MHz": 239, "η": 0.23}, "C_Q_MHz": {"r²SCAN": -239, "LAK": -254, "HSE06": -262}, "η": {"r²SCAN": 0.87, "LAK": 0.8, "HSE06": 0.81}}], "other_atoms_within_4_Å": {"columns": "the atom (and its neighbours), its distance from the defect in Å, C_Q in MHz in the perfect film in r²SCAN, the same here in r²SCAN, LAK and HSE06, and η here in r²SCAN", "rows": ["Zn 57 (5 O and 1 H, was 5 O) 2.07 19.0 15.7 16.0 15.7 0.64", "Zn 22 (4 O, was 5 O) 2.14 -14.3 9.0 9.3 -9.2 1.00", "Zn 49 (4 O) 2.30 36.4 25.5 25.9 25.9 0.65", "O 105 (Zn5, was Zn4) 2.47 -2.76 -3.03 -2.96 -3.08 0.68", "O 116 (In2Zn2) 2.61 1.79 -2.45 -2.33 -2.63 0.63", "In 14 (6 O) 2.66 -153 -248 -246 -260 0.84", "O 139 (In2Zn2) 2.70 2.49 -2.64 -2.50 -2.77 0.94", "O 84 (In3Zn) 2.72 1.63 1.62 1.47 1.74 0.64", "O 127 (Zn4) 2.75 -1.47 1.42 1.34 1.42 0.87", "O 83 (In2Zn3, was In2Zn2) 2.76 -2.47 -2.08 -2.01 -2.02 0.56", "O 123 (Zn4) 2.77 1.99 -2.23 -2.15 -2.25 0.89", "O 138 (In2Zn2) 2.78 -1.72 1.66 1.62 1.63 0.75", "Zn 48 (4 O) 2.80 33.8 30.6 31.3 30.7 0.24", "O 150 (In2Zn2) 3.00 2.32 4.00 3.75 4.20 0.19", "Zn 34 (4 O) 3.08 17.2 14.8 15.0 15.2 0.43", "Zn 66 (4 O) 3.19 26.6 27.2 27.8 27.4 0.24", "O 100 (In2Zn2) 3.41 -2.17 -1.72 -1.69 -1.87 0.77", "Zn 21 (4 O) 3.54 17.6 17.2 17.6 17.6 0.40", "In 6 (5 O) 3.56 177 124 121 131 0.53", "O 97 (In3Zn) 3.76 -2.02 1.72 1.65 1.79 0.69", "O 113 (Zn4) 3.86 2.03 2.22 2.11 2.25 0.14", "O 86 (InZn3) 3.86 3.04 3.03 2.80 3.15 0.54", "In 2 (6 O) 3.89 115 -208 -207 -221 0.44", "O 136 (InZn3) 3.92 -2.23 -2.33 -2.17 -2.45 0.15", "O 129 (InZn2, was In2Zn2) 3.93 -1.96 3.52 3.18 3.78 0.54"]}, "run_times": ["r²SCAN ground state, with core levels and field gradients, in VASP, 2 runs (153 atoms): 516 to 571 s each on 16 vCPUs (AMD EPYC).", "LAK ground state, with core levels and field gradients, in VASP (153 atoms): 763 s on 16 vCPUs (AMD EPYC).", "HSE06 ground state, with core levels and field gradients, in VASP (153 atoms): 2,358 s on 16 vCPUs (AMD EPYC)."]}